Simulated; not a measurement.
{"formula": "VNi4Ga", "space_group": "C2/m", "property": "electric field gradients and quadrupole couplings", "method": {"name": "r²SCAN", "program": "our DFT code", "known_error": "In our tests on 74 crystals, 83 quadrupole couplings of various elements lay typically 10% from the measured ones, and within 25% four times in five, though small ones can be far off."}, "notes": ["The gradients are for atoms at rest. Vzz is the tensor's principal value of largest size. A coupling is the size of eQVzz/h, for the isotope's tabulated quadrupole moment Q (Stone, IAEA, INDC(NDS)-0833, 2021). A site's number counts its element's sites in the structure's order."], "caution": "Some of these results are doubtful; see the notes after them.", "values": {"sites": {"V": {"Vzz_1e21_V_per_m2": 2.5, "asymmetry": 0.36, "isotope": "51V", "quadrupole_coupling_size_MHz": 3.14, "highest_NQR_line_MHz": 0.663}, "Ni1": {"Vzz_1e21_V_per_m2": 2.49, "asymmetry": 0.74, "isotope": "61Ni", "quadrupole_coupling_size_MHz": 9.75, "highest_NQR_line_MHz": 5.3}, "Ni2": {"Vzz_1e21_V_per_m2": -2.35, "asymmetry": 0.6, "isotope": "61Ni", "quadrupole_coupling_size_MHz": 9.21, "highest_NQR_line_MHz": 4.88}, "Ga": {"Vzz_1e21_V_per_m2": -3.33, "asymmetry": 0.34, "Vzz_axis": "at 50° to its shortest bond (to Ni)", "isotope": "69Ga", "quadrupole_coupling_size_MHz": 13.8, "highest_NQR_line_MHz": 7.01}}}, "structure": {"cell": {"a": 8.09, "b": 3.383, "c": 5.216, "beta": 108.4}, "sites": [["V", "2a", 0, 0, 0], ["Ni", "4i", 0.3328, 0, 0.1574], ["Ni", "4i", 0.3381, 0, 0.673], ["Ga", "2c", 0, 0, 0.5]], "relaxed_in": "r²SCAN", "starting_structure": "a calculated one from the Alexandria database"}, "ground_state": {"method": "r²SCAN", "program": "our DFT code", "energy_above_hull_meV_per_atom": 47, "magnetic_order": "none"}, "notes_on_the_results": {"notes": ["By Löwdin's projections, Ga's p orbital along the axis of Vzz holds 0.99 electrons, and the two across it 0.92 each on average. These counts move charge from anions to cations, so they compare only between sites with like neighbours, and to about 0.03 electron. In our tests an imbalance of under 0.2 electron followed the gradient poorly.", "The gradient at Ni1 and Ni2 is less sure than the known error says. In our repeats of gradients over 0.3 × 10²¹ V/m² that passed our other checks, our DFT code's and VASP's sizes differed by over a quarter at 17 of 48 sites of Ni and 12 of 44 of Ir, against 4% of all others.", "At V, Ni1 and Ni2, a coarser mesh of k-points may change the gradient by up to a quarter, or by 0.04 × 10²¹ V/m² where it is small."]}, "run_times": {"this_property": ["Our DFT code, r²SCAN single point with electric field gradients, 2 runs (6 atoms): 22 s (2,800 k-points) and 45 s (6,480 k-points) on 16 vCPUs (AMD EPYC).", "Our DFT code, r²SCAN single point (6 atoms, 1,280 k-points): 48 s on 4 vCPUs (AMD EPYC).", "Together these used 21 vCPU-minutes."]}}